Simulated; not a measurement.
{"film": "amorphous In–Ga oxide (In:Ga = 1:5)", "defect": "one H in an oxygen vacancy", "series": "Single H atoms in oxygen vacancies in amorphous In–Ga oxide (In:Ga = 1:5), from site to site", "method": "Plane-wave PAW DFT in our DFT code, at the one k-point (¼, ¼, ¼) and at the film's own fixed lattice. r²SCAN found the structures, with the middle of a smooth cutoff at 330 eV in the searches and then at 540 eV. HSE06, DD-PBE0 and HISS are single points at those structures, at 510 eV. DD-PBE0 has 1/ε∞ = 0.298 of exact exchange, by the film's calculated ε∞, and HISS is a double range-separated hybrid. An even number of electrons was relaxed without spin, and then tested for a lower magnetic state in r²SCAN, but in the hybrids only at saddles with a narrow gap. \"HSE06, relaxed\" is no single point, but has each structure converged again in HSE06. At each charge DFT relaxed starting structures about the site, and for a full shell that stayed there a learned potential proposed more. The lowest form at the site was taken, which needn't be the lowest in the cell. Where hops were searched, it then settled, step by step, into any lower minimum that it reaches with its electrons kept, either over less than 0.2 eV or, if that minimum is no hop away, by a way no higher than its lowest hop. Values are for the settled form unless they say otherwise. Only forms with the H on metal were searched, and a hydroxyl beside trapped electrons may lie lower. Further electrons count as the defect's if a metal within 4.2 Å of the H has a good share of them, so their trap may be a new bond beside it. Some starts at −1 moved metals or an O by 1 to 3 Å to make room for one, and how fast such a form arises is unknown. The learned potential followed up only the first round of those starts, and only where that gave a new or lower form. A formation energy has the Fermi level at the conduction edge, counts O from ½O₂ and H from ½H₂ at rest, and has Kumagai and Oba's correction for a charge's images. A level (q/q′) is the Fermi level at which those charges tie. Levels are counted from the same method's conduction edge in the perfect cell, with its atoms at rest, so a negative one is in the gap and a positive one in the band. That edge is at Γ, from a 2×2×2 mesh. Electrons that spread over more than a quarter of the atoms are the band's, and give no value. Atoms' shares and charges, lengths and harmonic wavenumbers are r²SCAN's. A free energy adds the ideal gas and three modes for each atom that comes or goes, and no other change in the film's vibrations or edges. To see whether the glass itself had relaxed, each full shell's form was undone, with any missing O put back in the best of up to 25 holes. A form one hop away wasn't, and may include such a gain. It's the end of one of the lowest few hops, and others may end lower. In, Ga and Zn count as bonded to O within 2.65, 2.35 and 2.5 Å, and to H within 2.45, 2.2 and 2.25. A bond to O is broken or made if it passes that by 0.15 Å on both sides. Coordinates are in Å from the O, the vacant site, the H or the middle of two H.", "film's_making": "The film is modelled by 8 cubic, periodic and stoichiometric cells of 180 atoms, with no surface and no hydrogen of their own. A learned potential cooled each from a melt, at 10 K/ps from 1,900 to 700 K, at no pressure. r²SCAN relaxed the cells to zero pressure, though a cube keeps a shear stress of about 1 GPa, and aged them: it put a vacancy (neutral, and +2) or a proton at each O, or a hydride beside each metal atom, relaxed, undid that and relaxed again, and kept any form that was over 0.04 eV lower with no O–O or metal–metal bond. A wider search can still find lower ones. A sputtered or ALD film isn't made so, and its structure may differ.", "known_errors": "At 34 sites r²SCAN's search was repeated with twice the effort and another seed. Of their 60 forms, 49 kept their energy within 0.05 eV. Seven came out lower, by up to 0.4 eV (about 30% of r²SCAN's gap), and four higher, by up to 0.75. Forms in five compositions were relaxed again in cells eight times as large, in r²SCAN at the lower cutoff and with no new search. Some bare vacancies then gave their electrons to the band, and fell by 0.4 to 1.5 eV (30% of r²SCAN's gap or more), so the small cell can hold forms that a film wouldn't. They were all three neutral ones whose filled level lay within 0.3 eV of the conduction edge, three of 13 from there to 0.7, and seven of nine at +1 within 0.6, but none of 13 deeper forms. With electrons kept at the defect, 39 levels moved by 0.05 eV (root mean square; 4% of that gap), and 81 formation energies by 0.06, but 20 others, in which more than five atoms move over 0.5 Å, by 0.18 (15%). At the same structures, 16 r²SCAN levels differed in VASP by 0.04 eV, and 40 formation energies by 0.07 (root mean squares; 3 and 5% of the gap). From each method's conduction edge, 29 levels lay on average 0.57 eV higher in r²SCAN than in the RPA with G₀W₀'s edge, and 0.40 higher in HSE06 (19 and 14% of G₀W₀'s gap). DD-PBE0's and HISS's differed from the RPA's by 2 and 5% of it (root mean squares), though their gaps are 17% wider. Those tests were made before starts that rearrange the film were added at −1. With about twice the starts, that form's energy then stayed within 0.05 eV at 11 of 16 sites, fell at two, by up to 0.7 eV (about half of r²SCAN's gap), and rose at three, by up to 0.5. In cells eight times as large, 20 forms with two electrons trapped beside one H were relaxed again too. Five of the nine whose filled level lay over r²SCAN's conduction edge or within 0.3 eV of it gave them to the band, but none of 11 deeper ones. With their electrons kept, their levels moved by 0.05 eV (root mean square; 3% of r²SCAN's gap). ", "lab_check": "We found no measured thermodynamic level or formation energy of this defect in an amorphous film, so those and their trends with composition are unchecked. In crystalline ZnO, r²SCAN makes H on an O site a shallow donor, as is observed. Five of hydrogen's harmonic wavenumbers in crystalline ZnO and In₂O₃ were 5.3% from measured ones in r²SCAN (root mean square, with the stretches' anharmonicity taken out), which just misses our bar of 5%. This defect's two were 8% low and 5% high. HSE06's gap of amorphous InGaZnO₄ is 21% under measured ones, and DD-PBE0's and HISS's are 8 to 9% over.", "cell": {"atoms": "In12 Ga60 O108", "side_Å": 12.96, "film's_density_g/cm³": 5.5}, "site": "cell 5, site 147 (Ga3), an O that was chosen at random, apart from its cell's others", "that_O_in_the_perfect_film": {"its_metals_(and_how_many_O_each_has)": "Ga at 1.85 Å (4 O), Ga at 1.90 Å (5 O), Ga at 1.91 Å (5 O)", "Bader_charge_e": -1.32, "electron's_potential_energy_over_the_mean_at_O_eV": -0.59, "atoms_within_3.5_Å_xyz": "O 0.00 0.00 0.00; Ga -1.01 -1.36 -0.75; Ga -0.53 1.81 -0.25; Ga 1.11 -0.53 1.45; O 1.93 -1.97 0.48; O -1.78 1.98 1.10; O 0.88 0.95 2.59; O 0.70 -0.55 -2.78; O -2.03 -0.57 -2.03; O -0.05 -1.62 2.53; O 0.89 2.22 -1.92; Ga 1.94 0.77 -2.26; O 0.78 2.93 0.56; O -0.23 -2.86 -1.49; O -1.55 2.39 -1.68; O -2.19 -2.56 0.08; O 3.24 0.13 -1.11"}, "cell's_gap_eV": {"r²SCAN": 2.15, "HSE06": 3.26, "DD-PBE0": 4.45, "HISS": 4.27, "HSE06, relaxed": 3.32}, "calculated_static_permittivity_in_the_correction": 11.8, "charges": [{"charge": "+1", "starting_structures": "29", "hydrogen_is": "H on metal", "hydrogen": [{"nearest_O_Å": 2.322, "its_metals": "Ga at 1.59 Å (4 O), Ga at 1.89 Å (4 O)", "Bader_charge_e": -0.47}], "from_the_chosen_site_Å": 0.48, "film's_change": {"furthest_move": "O by 1.14 Å", "move_over_0.5_Å": "3 O and 1 Ga", "bonds_broken": "2 Ga–O", "bonds_made": "5 Ga–O"}, "atoms_within_3.5_Å_xyz": "H 0.00 0.00 0.00; Ga -0.39 1.54 -0.01; Ga -0.48 -1.74 -0.57; O 1.12 -1.97 0.49; Ga 2.19 -0.49 1.13; O -1.74 -0.95 -1.69; O 0.81 -0.85 -2.48; O -1.61 1.77 1.34; O 1.29 0.51 2.44; O 1.12 1.93 -1.73; O 0.97 2.62 0.78; O -1.35 2.13 -1.47; Ga 2.09 0.43 -2.07; O 3.04 -0.42 -0.63; O -1.75 -2.94 0.24; Ga -0.94 -0.42 -3.29", "H's_wavenumbers_cm⁻¹": [1880, 811, 616], "formation_energy_eV": {"r²SCAN": 4.34, "HSE06": 4.44, "DD-PBE0": 4.98, "HISS": 5.09, "HSE06, relaxed": 4.49}, "of_which_the_images'_correction_in_r²SCAN_eV": 0.07, "a_lower_form_one_hop_away": {"hop": "from H on metal to a hydroxyl", "barrier_in_r²SCAN_eV": 1.08, "formation_energy_eV": {"r²SCAN": 4.27, "HSE06": 4.31, "DD-PBE0": 4.89, "HISS": 5.06, "HSE06, relaxed": 4.34}}, "to_add_for_a_free_energy_eV": {"for its O, against 0.2 bar of O₂": {"100 °C": -0.4}, "for its H, against 0.05 bar of H₂": {"100 °C": 0.32}, "note": "Those two gases can't be in equilibrium together. In H₂, water sets a far lower potential for O, which wasn't calculated."}}, {"charge": "0", "starting_structures": "11, of which 6 gave electrons to the conduction band", "hydrogen_is": "H on metal", "hydrogen": [{"nearest_O_Å": 2.644, "its_metals": "Ga at 1.69 Å (4 O), Ga at 1.82 Å (4 O)", "Bader_charge_e": -0.49}], "trapped_electrons": {"of_the_highest_filled_level": "Ga with 3 O has 40% (and gains 0.60 e)"}, "from_the_chosen_site_Å": 0.64, "film's_change": {"furthest_move": "O by 0.26 Å"}, "trapped_electrons'_Kohn–Sham_level_eV": {"r²SCAN": -0.33, "HSE06": -0.9, "DD-PBE0": -1.96, "HISS": -1.56, "HSE06, relaxed": -0.92}, "formation_energy_eV": {"r²SCAN": 5.36, "HSE06": 5.33, "DD-PBE0": 5.41, "HISS": 5.7, "HSE06, relaxed": 5.33}}, {"charge": "−1", "starting_structures": "60, of which 18 gave electrons to the conduction band, 4 went to another place or bonding and 5 trapped their charge elsewhere in the film", "hydrogen_is": "H on metal", "hydrogen": [{"nearest_O_Å": 2.502, "its_metals": "Ga at 1.57 Å (3 O), Ga at 2.03 Å (3 O)", "Bader_charge_e": -0.47}], "trapped_electrons": {"of_the_highest_filled_level": "Ga with 3 O has 22% (and gains 0.68 e), Ga with 3 O has 17% (and gains 0.61 e)", "closest_of_those_metals": "Ga–Ga at 2.38 Å, against 3.17 in the perfect film"}, "from_the_chosen_site_Å": 0.92, "film's_change": {"furthest_move": "Ga by 0.79 Å", "move_over_0.5_Å": "1 Ga", "bonds_broken": "2 Ga–O", "bonds_made": "1 Ga–O"}, "atoms_within_3.5_Å_xyz": "H 0.00 0.00 0.00; Ga -0.94 1.25 0.12; Ga -0.08 -1.33 1.53; Ga 1.46 0.20 -1.91; O 0.53 1.77 -1.69; O 0.23 -1.16 -2.31; O 0.28 2.45 0.94; Ga -1.66 -2.11 -0.06; O 0.31 0.16 2.68; O 2.77 -0.40 -0.69; O -2.21 1.17 1.46; O 1.35 -2.46 0.85; O -1.98 1.81 -1.29; O -2.51 -1.28 -1.50; Ga 1.18 1.92 2.48; Ga -1.53 -0.77 -3.01; O 2.91 1.02 1.66", "H's_wavenumbers_cm⁻¹": [1830, 971, 665], "trapped_electrons'_Kohn–Sham_level_eV": {"r²SCAN": -1.06, "HSE06": -1.8, "DD-PBE0": -2.88, "HISS": -2.52, "HSE06, relaxed": -1.82}, "formation_energy_eV": {"r²SCAN": 4.91, "HSE06": 4.54, "DD-PBE0": 4.1, "HISS": 4.42, "HSE06, relaxed": 4.5}, "of_which_the_images'_correction_in_r²SCAN_eV": 0.11, "to_add_for_a_free_energy_eV": {"for its O, against 0.2 bar of O₂": {"100 °C": -0.4}, "for its H, against 0.05 bar of H₂": {"100 °C": 0.33}, "note": "Those two gases can't be in equilibrium together. In H₂, water sets a far lower potential for O, which wasn't calculated."}}], "level_(+1/−1)_from_the_conduction_edge_eV": {"r²SCAN": 0.28, "HSE06": 0.05, "DD-PBE0": -0.44, "HISS": -0.33, "HSE06, relaxed": 0.01}, "that_level_with_the_lower_forms_one_hop_away_eV": {"r²SCAN": 0.32, "HSE06": 0.12, "DD-PBE0": -0.39, "HISS": -0.32, "HSE06, relaxed": 0.08}, "stable_charge_at_the_conduction_edge,_before_any_hop": {"r²SCAN": "+1", "HSE06": "+1", "DD-PBE0": "−1", "HISS": "−1", "HSE06, relaxed": "+1"}, "those_methods_agree_on_it": false, "formation_energy_of_this_site's_vacancy_with_no_H,_before_any_settling_elsewhere,_by_charge_eV": {"+2": {"r²SCAN": 4.62, "HSE06": 4.94, "DD-PBE0": 6.04, "HISS": 6.15, "HSE06, relaxed": 5.05}, "0": {"r²SCAN": 4.56, "HSE06": 4.4, "DD-PBE0": 4.5, "HISS": 4.8, "HSE06, relaxed": 4.4}}, "energy_of_filling_it_from_H₂,_for_each_H,_with_electrons_at_the_conduction_edge_eV": {"from charge 0 to +1": {"r²SCAN": -0.21, "HSE06": 0.04, "DD-PBE0": 0.49, "HISS": 0.28, "HSE06, relaxed": 0.09}, "from charge +2 to +1": {"r²SCAN": -0.27, "HSE06": -0.5, "DD-PBE0": -1.05, "HISS": -1.06, "HSE06, relaxed": -0.56}}, "notes": ["At charge +1, the film doesn't go back once the defect is undone, but in r²SCAN stays 0.32 eV over where it began.", "At charge 0, in r²SCAN, the highest filled level lies over the conduction edge or within 0.6 eV of it, so in a larger cell the band may take its electrons.", "At charge −1, a start in which the vacancy or its H went to another place or bonding lay 0.3 eV lower in the search."], "note_on_the_runs": "A run of rough relaxations has up to four, with the time of all and the steps of the longest.", "run_times": ["rough r²SCAN relaxations of a search, in our DFT code, 6 runs (180 atoms): 43 to 349 s each on 8 vCPUs (AMD EPYC).", "relaxations with a learned potential, and not DFT, 2 runs (180 atoms): 6 to 7 s each on one shared H100.", "rough r²SCAN relaxations of a search, in our DFT code, 50 runs (180 atoms): 66 to 7,425 s each on 4 vCPUs (AMD EPYC, AMD EPYC 9755, Intel Xeon).", "r²SCAN relaxation and single point, in our DFT code, 5 runs (180 atoms): 181 to 394 s each on 8 vCPUs (AMD EPYC, AMD EPYC 9755, Intel Xeon).", "single points in HSE06, DD-PBE0, HISS, with the search for lower states, in our DFT code, 4 runs (180 atoms): 38 to 76 s each on one H100.", "HSE06 relaxation and single point, in our DFT code, 4 runs (180 atoms): 22 to 38 s each on one H100.", "r²SCAN force constants by finite differences, in our DFT code, 3 runs (180 atoms): 306 to 634 s each on 8 vCPUs (AMD EPYC 9755, Intel Xeon).", "the molecule O₂ in each method, in our DFT code (2 atoms): 52 s on one H200.", "the molecule H₂ in each method, in our DFT code (2 atoms): 52 s on one H200.", "single points in r²SCAN, HSE06, DD-PBE0, HISS, with the search for lower states, in our DFT code (180 atoms): 133 s on one H100.", "single points in HSE06, with the search for lower states, in our DFT code (180 atoms): 40 s on one H100."]}